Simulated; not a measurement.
{"formula": "CdTe", "space_group": "P6_3mc", "property": "point defect", "of": {"defect": "interstitial Cd"}, "method": {"name": "HSE06 supercell at one k-point, with the atoms held where r²SCAN+rVV10 left them after a search in PBEsol, and corrected for its size", "program": "VASP 6.6.1, with our DFT code for the band gap and the permittivities, and pydefect 0.10.1 for the correction", "known_error": "This sort of defect wasn't checked systematically, but donors' levels deeper than 0.1 eV were 0.3 eV from measured ones on average, and anion vacancies' 0.5 eV."}, "notes": ["Charges from +2 to 0 were calculated, in a supercell of 48 atoms whose images lie 11.9 Å apart. There, at one mean-value k-point, away from Γ, VASP relaxed nine defect structures with PBEsol, and then, with r²SCAN+rVV10, the best at each charge that the defect held. A relaxation stops, often at its first step in the second functional, once it is predicted to gain under 4 meV more in the first or 8 meV in the second, and that gain is counted. One that runs out of steps may have up to 50 meV left. The size correction (after Kumagai and Oba) uses a static permittivity of 10.0 to 10.4 by axis.", "Each charge's spin was chosen in PBEsol, at a k-point that splits degenerate levels, so a higher one may be the true one. Only the nearest neighbours are listed, so longer bonds may be left out.", "The remaining notes are on the crystal's structure and ground state.", "The gap in r²SCAN+rVV10 is typically 20 to 30% too narrow, by our tests.", "With spin–orbit coupling a gap in r²SCAN+rVV10 is usually too narrow, so it needn't be nearer the real one than the gap without."], "caution": "Some of these results are doubtful; see the notes after them.", "values": {"host_band_gap_eV": 1.61, "stable_charges": [2, 1, 0], "further_charges_may_be_stable": true, "transition_levels": [{"charges": "+2/+1", "above_valence_band_eV": 0.85, "below_conduction_band_eV": 0.77}, {"charges": "+1/0", "above_valence_band_eV": 1.26, "below_conduction_band_eV": 0.35}]}, "structure": {"cell": {"a": 4.605, "c": 7.55}, "sites": [["Cd", "2b", "1/3", "2/3", 0], ["Te", "2b", "1/3", "2/3", 0.3742]], "relaxed_in": "r²SCAN+rVV10", "starting_structure": "a calculated one from the Materials Project"}, "ground_state": {"method": "r²SCAN+rVV10", "program": "our DFT code", "energy_above_hull_meV_per_atom": 0, "magnetic_order": "none"}, "notes_on_the_results": {"notes": ["VASP then ran HSE06 on three of the defect's structures and on the perfect cell, with the atoms held. Those are the states that were stable in r²SCAN or might become so, and the hybrid hasn't tested any other charge. The valence-band top is the perfect cell's highest level, moved by r²SCAN's step from its k-point to the true top, and the gap of 1.6 eV is HSE06's by our DFT code. These values leave out spin–orbit coupling, which narrows the ground state's gap by 0.26 eV.", "As the Fermi level rises through the gap, the defect's charge goes from +2 to +1, then 0. (+2/+1) lies 0.85 eV above the valence-band top and 0.77 eV below the conduction-band bottom. (+1/0) lies 1.26 eV above the valence-band top and 0.35 eV below the conduction-band bottom. No negative state was found to be stable in the gap.", "Counting from the valence-band top, the study from r²SCAN+rVV10's energies, in the same gap, has (+2/+1) at 0.77 eV; (+1/0) at 1.16 eV.", "At a charge of +2, it has 6 Te at 2.97 to 3.57 Å and 3 Cd at 3.12 to 3.22 Å. At a charge of +1, with one unpaired electron and 44% of the atoms' spin on one Cd, it has 6 Te at 3.04 to 3.55 Å and 6 Cd at 3.07 to 3.67 Å. At a charge of 0, it has 6 Cd at 2.97 to 3.59 Å and 6 Te at 3.14 to 3.62 Å.", "No run was made at a negative charge, since the search stops where PBEsol shows no level of the defect's own for more electrons, so such a state isn't ruled out.", "Another form of this crystal is 3 meV per atom lower, so this one may be unstable to a distortion that this supercell can't hold."]}, "run_times": {"this_property": ["Our DFT code, r²SCAN single point, 2 runs (4 atoms): 6 s (75 k-points) and 7 s (320 k-points) on 4 vCPUs (AMD EPYC).", "Our DFT code, r²SCAN single point with band energies, 3 runs (4 atoms): from 6 s (75 k-points, bands at 3 k-points) to 10 s (75 k-points, bands at 60 k-points) on 4 vCPUs, summing to 22 s.", "Our DFT code, HSE06 single point (4 atoms, 144 k-points): 20 s on 16 vCPUs (AMD EPYC).", "Our DFT code, r²SCAN DFPT Γ-point phonons, permittivity and Born charges with their ground state (4 atoms, 196 k-points, 600-point k-mesh for the density and further k-points of its own for the field's response): 91 s on 4 vCPUs (AMD EPYC).", "pydefect, finite-size charge corrections, 10 runs: 2 to 4 s each on 4 vCPUs, summing to 26 s.", "Its runs, timed or not, include those on the perfect crystal, and the semilocal search for the defect's structures."]}}